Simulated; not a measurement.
{"formula": "GaPaBr6", "space_group": "C2/m", "property": "spin–orbit splittings at the band edges", "method": {"name": "r²SCAN with spin–orbit coupling", "program": "dft", "known_error": "In our tests on 11 semiconductors with no atom heavier than tellurium, r²SCAN's split-off energies were typically 5% under the measured ones (in Carrier and Wei, arXiv:cond-mat/0403409), while its gaps are usually too narrow, and its spin splittings have had only one test against measurement (Sakano et al., arXiv:1205.3005)."}, "notes": ["The bands, and so the gap, were made self-consistent with spin–orbit coupling, with no atom moved.", "The crystal has an inversion, which with time reversal keeps every level twofold, so no band's spins are split.", "Coordinates of k are in the reciprocal axes of the conventional cell.", "The remaining notes are on the crystal's structure and ground state.", "Few compounds of Pa have been made, so a missing competing phase is likelier than usual.", "Where empty 5f levels set the gap, that in r²SCAN+rVV10 can be far narrower than a hybrid functional's, and we haven't tested it against measurement.", "With spin–orbit coupling a gap in r²SCAN+rVV10 is usually too narrow, so it needn't be nearer the real one than the gap without."], "structure": {"cell": {"a": 7.246, "b": 11.393, "c": 7.058, "beta": 106.07}, "sites": [["Ga", "2a", 0, 0, 0], ["Pa", "2d", 0, 0.5, 0.5], ["Br", "4i", 0.2445, 0, 0.7153], ["Br", "8j", 0.2124, 0.3348, 0.7423]], "relaxed_in": "r²SCAN+rVV10", "starting_structure": "a calculated one from the Alexandria database"}, "values": {"r²SCAN_gap_without_the_coupling_eV": 1.41, "r²SCAN_gap_with_the_coupling_eV": 1.25, "valence_top_at": "near k = (0, 0.29, 0.5)", "conduction_bottom_at": "Γ", "valence_spin_splitting_meV": 0, "valence_spin_splitting_coefficient_α_eV_Å": 0, "conduction_spin_splitting_meV": 0, "conduction_spin_splitting_coefficient_α_eV_Å": 0}, "ground_state": {"method": "r²SCAN+rVV10", "program": "dft", "energy_above_hull_meV_per_atom": 53, "magnetic_order": "none"}, "notes_on_the_results": {"notes": ["Without the coupling, the conduction edge at the zone-boundary point k = (0.5, 0.5, −0.5) has three levels within 276 meV. With it, the second pair of levels there lies 286 meV higher than the first, and the third 370 meV higher. The closest fit to one threefold level has a split-off energy of 200 meV. That doesn't count as a value, since they may be unrelated f levels of Pa.", "Without the coupling, the valence edge isn't a threefold level that lies clear of the other bands, so it gets no split-off energy."]}, "run_times": {"this_property": ["r²SCAN single point, 2 runs (8 atoms): 15 s (32 k-points) and 17 s (150 k-points) on 4 vCPUs (Intel Xeon).", "r²SCAN single point with band energies, 2 runs (8 atoms, 32 k-points): 14 s (bands at 42 k-points) and 19 s (bands at 80 k-points) on 4 vCPUs (Intel Xeon).", "r²SCAN+SOC single point with band energies (8 atoms, 32 k-points, with a search for the band edges over many further k-points): 8 s on 16 vCPUs (AMD EPYC).", "Together these used 6.5 vCPU-minutes."]}}